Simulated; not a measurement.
{"formula": "Gd5O4(TeO3)2Br3", "space_group": "C2/m", "property": "electric field gradients and quadrupole couplings", "method": {"name": "r²SCAN", "program": "dft", "known_error": "In our tests on 74 crystals, none a known magnet or with a U, 83 quadrupole couplings lay typically 10% from the measured ones, but small ones can be far off, and in four salts with nearly degenerate d orbitals Fe's Mössbauer splittings were mostly 1.6 to 3 times too large."}, "notes": ["The gradients are for atoms at rest. Vzz is the tensor's principal value of largest size. A coupling is the size of eQVzz/h, for the isotope's tabulated quadrupole moment Q (Stone, IAEA, INDC(NDS)-0833, 2021). A site's number counts its element's sites in the structure's order.", "Spin–orbit coupling is left out, which can move the gradients at and beside Gd and Te. In our tests it moved some heavy elements' by next to nothing, and Bi's in Bi₂Se₃ by over half.", "The gradient at Gd1, Gd2 and Gd3 is less sure than the known error says: in our tests on three metals, Gd's was 0.4 to 1.6 times the measured one.", "The gradients are those of the magnetic state, whose order, uneven filling of the orbitals or slight distortion can give a site a gradient or an asymmetry that the structure's symmetry forbids. Where it makes a site's atoms differ, the largest is given. An NQR line leaves out the hyperfine field of that order, which would split it.", "The remaining notes are on the crystal's structure and ground state.", "The gap in r²SCAN is typically 20 to 30% too narrow, by our tests.", "r²SCAN can choose the wrong magnetic order, or give one to a crystal that really has none."], "caution": "Some of these results are doubtful; see the notes after them.", "values": {"sites": {"Gd1": {"Vzz_1e21_V_per_m2": -17.1, "asymmetry": 0.85, "isotope": "155Gd", "quadrupole_coupling_size_MHz": 526, "highest_NQR_line_MHz": 293}, "Gd2": {"Vzz_1e21_V_per_m2": 10.5, "asymmetry": 0.65, "isotope": "155Gd", "quadrupole_coupling_size_MHz": 323, "highest_NQR_line_MHz": 172}, "Gd3": {"Vzz_1e21_V_per_m2": -21.1, "asymmetry": 0.45, "isotope": "155Gd", "quadrupole_coupling_size_MHz": 648, "highest_NQR_line_MHz": 335}, "Te": {"Vzz_1e21_V_per_m2": -48.1, "asymmetry": 0.17}, "Br1": {"Vzz_1e21_V_per_m2": 7.78, "asymmetry": 0.86, "Vzz_axis": "towards a neighbouring Gd", "isotope": "79Br", "quadrupole_coupling_size_MHz": 58.0, "highest_NQR_line_MHz": 32.4}, "Br2": {"Vzz_1e21_V_per_m2": 4.48, "asymmetry": 0.18, "Vzz_axis": "at 46° to its shortest bond (to Gd)", "isotope": "79Br", "quadrupole_coupling_size_MHz": 33.5, "highest_NQR_line_MHz": 16.8}, "O1": {"Vzz_1e21_V_per_m2": 10.1, "asymmetry": 0.17, "isotope": "17O", "quadrupole_coupling_size_MHz": 6.26, "highest_NQR_line_MHz": 1.87}, "O2": {"Vzz_1e21_V_per_m2": 9.94, "asymmetry": 0.12, "isotope": "17O", "quadrupole_coupling_size_MHz": 6.15, "highest_NQR_line_MHz": 1.84}, "O3": {"Vzz_1e21_V_per_m2": 0.93, "asymmetry": 0.83, "isotope": "17O", "quadrupole_coupling_size_MHz": 0.579, "highest_NQR_line_MHz": 0.157}}}, "structure": {"cell": {"a": 12.487, "b": 5.581, "c": 10.329, "beta": 92.01}, "sites": [["Gd", "2a", 0, 0, 0], ["Gd", "4i", 0.293, 0, 0.0988], ["Gd", "4i", 0.3942, 0, 0.7804], ["Te", "4i", 0.0797, 0, 0.6823], ["Br", "2d", 0, 0.5, 0.5], ["Br", "4i", 0.1782, 0, 0.3574], ["O", "4i", 0.2212, 0, 0.7371], ["O", "8j", 0.0462, 0.2437, 0.8038], ["O", "8j", 0.1468, 0.2521, 0.0554]], "relaxed_in": "r²SCAN", "starting_structure": "a guess, made by putting other elements into another crystal's structure, and relaxing or resizing it with learned potentials"}, "ground_state": {"method": "r²SCAN", "program": "dft", "energy_above_hull_meV_per_atom": 0, "magnetic_order": "antiferromagnetic", "kind_of_order_is_decided_in_this_method": false}, "notes_on_the_results": {"notes": ["By Löwdin's projections, Br1's p orbital along the axis of Vzz holds 1.79 electrons, and the two across it 1.88 each on average; Br2's p orbital along the axis of Vzz holds 1.82 electrons, and the two across it 1.84 each on average. These counts move charge from anions to cations, so they compare only between sites with like neighbours, and to about 0.03 electron. In our tests an imbalance of under 0.2 electron followed the gradient poorly.", "Where the asymmetry is near 1, Vzz's sign and axis say little.", "The remaining notes are on the crystal's structure and ground state.", "The magnetic order is undecided, since the lowest states are too close to rank with confidence."]}, "run_times": {"this_property": ["r²SCAN single point with electric field gradients (40 atoms, 60 k-points, spin-polarised): 3.0 min on 16 vCPUs (Intel Xeon).", "r²SCAN single point (40 atoms, 60 k-points, spin-polarised): 5.9 min on 16 vCPUs (Intel Xeon).", "Together these used 2.4 vCPU-hours."]}}